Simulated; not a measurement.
{"formula": "BaZrS3", "space_group": "Pnma", "property": "point defect", "of": {"defect": "S vacancy", "site": ["S", "4c", 0.4951, 0.25, 0.5633]}, "method": {"name": "DD-RSH-CAM supercell at one k-point, with the atoms held where r²SCAN+rVV10 left them after a search in PBEsol, and corrected for its size", "program": "VASP 6.6.1, with our DFT code for the band gap and the permittivities, and pydefect 0.10.1 for the correction", "known_error": "Seven anion vacancies' levels were 0.2 eV from measured ones on average."}, "notes": ["Charges from +2 to 0 were calculated, in a supercell of 60 atoms whose images lie 10.0 Å apart. There, at one mean-value k-point, away from Γ, VASP relaxed seven defect structures with PBEsol, and then, with r²SCAN+rVV10, the best at each charge that the defect held. A relaxation stops, often at its first step in the second functional, once it is predicted to gain under 4 meV more in the first or 8 meV in the second, and that gain is counted. One that runs out of steps may have up to 50 meV left. The size correction (after Kumagai and Oba) uses a static permittivity of 59 to 66 by axis. Of two sites it is on the one that is lowest at a charge of +2, by 0.09 eV in PBEsol. Its other charges were started only there, and on another site its levels may differ.", "A shallow level's depth isn't the hybrid's own, since the model takes its mass and permittivity from the study in r²SCAN.", "The remaining notes are on the crystal's structure and ground state.", "The gap in r²SCAN+rVV10 is typically 20 to 30% too narrow, by our tests."], "caution": "Some of these results are doubtful; see the notes after them.", "structure": {"cell": {"a": 7.098, "b": 9.993, "c": 7.011}, "sites": [["Ba", "4c", 0.0467, 0.25, 0.4902], ["Zr", "4a", 0, 0, 0], ["S", "4c", 0.4951, 0.25, 0.5633], ["S", "8d", 0.2105, 0.533, 0.7105]], "relaxed_in": "r²SCAN+rVV10", "starting_structure": "a calculated one from the Materials Project"}, "values": {"host_band_gap_eV": 1.99, "stable_charges": [2, 1, 0], "further_charges_may_be_stable": true, "transition_levels": [{"charges": "+2/+1", "above_valence_band_eV": 1.99, "below_conduction_band_eV": 0.0, "kind": "shallow donor"}, {"charges": "+1/0", "above_valence_band_eV": 1.99, "below_conduction_band_eV": 0.0, "kind": "shallow donor"}]}, "ground_state": {"method": "r²SCAN+rVV10", "program": "our DFT code", "energy_above_hull_meV_per_atom": 0, "magnetic_order": "none"}, "notes_on_the_results": {"notes": ["VASP then ran DD-RSH-CAM on two of the defect's structures and on the perfect cell, with the atoms held. Those are the states that were stable in r²SCAN or might become so, and the hybrid hasn't tested any other charge. The valence-band top is the perfect cell's highest level, moved by r²SCAN's step from its k-point to the true top, and the gap of 2.0 eV is DD-RSH-CAM's by our DFT code. DD-RSH-CAM's share of exact exchange falls from 100% at short range to 12% at long range, which is the inverse of the crystal's electronic permittivity, and is half way between at 0.4 Å. Where a band edge is made of d levels whose shell isn't full, DD-RSH-CAM's gap can be far too wide: by 1 to 3 eV in the monoxides from MnO to NiO (Liu et al., 2020, J. Phys.: Condens. Matter 32, 015502). In our tests it is 0.7 eV too wide in TiO₂, whose shell is empty, and in LiCoO₂, whose cobalt has no moment, it is 6.5 eV where HSE06 gives 4.2.", "As the Fermi level rises through the gap, the defect's charge goes from +2 to +1, then 0. (+2/+1) is shallow: no deeper state of its electron was found, and a hydrogen-like model with a calculated band mass of 0.36 free-electron masses binds it by under 0.01 eV. (+1/0) is shallow: no deeper state of its electron was found, and a hydrogen-like model with a calculated band mass of 0.36 free-electron masses binds it by under 0.01 eV. No negative state was found to be stable in the gap.", "Counting from the valence-band top, the study from r²SCAN+rVV10's energies, in HSE06's gap of 1.8 eV, has (+2/+1) shallow, under 0.01 eV from the conduction-band bottom by a hydrogen-like model; (+1/0) shallow, under 0.01 eV from the conduction-band bottom by a hydrogen-like model.", "At a charge of +2, its 2 nearest Zr (at first 2.54 Å away) move about 0.15 Å outwards.", "In DD-RSH-CAM some of the charge is in a band at a charge of +1, so that state is left out.", "No run was made at a negative charge, since the search stops where PBEsol shows no level of the defect's own for more electrons, so such a state isn't ruled out.", "These further numbers aren't settled. A state at a charge of +1 isn't counted, since some of the charge is in a band. If it is counted, then by DD-RSH-CAM's own states, at +2 and +1, (+2/+1) lies 0.23 eV inside the conduction band. The energy of so spread an electron depends on the cell. At its one k-point, the perfect crystal's lowest empty level lies 0.53 eV above the conduction-band bottom, and the electron gains up to 0.19 eV by exchange with itself."]}, "run_times": {"this_property": ["Our DFT code, r²SCAN DFPT permittivity and Born charges with their ground state (20 atoms, 72 k-points, further k-points of its own for the field's response): 1.7 min on 16 vCPUs (AMD EPYC).", "Our DFT code, RPA@r²SCAN dielectric matrix at one q-point with its ground state (20 atoms, 2 k-points, 2,074 empty bands, 150 eV screening cutoff): 65 s on 16 vCPUs (AMD EPYC).", "Our DFT code, DD-RSH-CAM single point (20 atoms, 32 k-points): 2.9 min on 32 vCPUs (Intel Xeon).", "Our DFT code, DD-RSH-CAM's screened stand-in single point with band energies (20 atoms, 32 k-points, bands at 4 k-points): 2.0 min on 32 vCPUs (AMD EPYC).", "Our DFT code, r²SCAN single point, 2 runs (20 atoms): 14 s (24 k-points) and 29 s (90 k-points) on 4 vCPUs (Intel Xeon 6975P-C).", "Our DFT code, r²SCAN single point with band energies, 4 runs (20 atoms): from 12 s (32 k-points, bands at 4 k-points) to 36 s (24 k-points, bands at 57 k-points) on 4 vCPUs, summing to 1.8 min.", "Our DFT code, HSE06 single point with band energies (20 atoms, 32 k-points, bands at 4 k-points): 2.2 min on 32 vCPUs (AMD EPYC).", "Our DFT code, r²SCAN DFPT Γ-point phonons, permittivity and Born charges with their ground state (20 atoms, 72 k-points, further k-points of its own for the field's response): 2.7 min on 16 vCPUs (AMD EPYC).", "pydefect, finite-size charge corrections, 8 runs: 2 to 4 s each on 4 vCPUs (AMD EPYC), summing to 26 s.", "Its runs, timed or not, include those on the perfect crystal, and the semilocal search for the defect's structures."]}}